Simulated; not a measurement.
{"formula": "Cu2NiS3", "space_group": "Imm2", "property": "band gap", "method": {"name": "HSE06, without phonons or spin–orbit coupling", "program": "dft", "known_error": "In our tests HSE06 left no gap in two magnets that are measured to have one of about 1 eV or more."}, "notes": ["The calculation keeps the crystal's symmetry, so it could miss a gap that needs orbitals or charges to order, or atoms to pair.", "The remaining notes are on the crystal's structure and ground state.", "Without a U, r²SCAN can turn an insulating sulfide or selenide with moments into a metal, as r²SCAN did GaV₄S₈ in our tests, though most such metals had no gap in HSE06 either.", "r²SCAN can give a metal moments that are too large, or that the real one lacks, and can choose the wrong order."], "caution": "The crystal's structure or ground state is in some doubt; see the notes after the results.", "values": {"band_gap_eV": 0.0}, "structure": {"cell": {"a": 3.628, "b": 10.806, "c": 5.186}, "sites": [["Cu", "4d", 0, 0.3322, 0], ["Ni", "2a", 0, 0, 0.0056], ["S", "2b", 0, 0.5, 0.7393], ["S", "4d", 0, 0.1614, 0.7553]], "relaxed_in": "r²SCAN", "starting_structure": "a calculated one from the Alexandria database"}, "ground_state": {"method": "r²SCAN", "program": "dft", "energy_above_hull_meV_per_atom": 22, "band_gap_eV": 0.0, "magnetic_order": "antiferromagnetic"}, "notes_on_the_results": {"notes": ["The remaining notes are on the crystal's structure and ground state.", "In its magnetic order, a distortion strains the crystal by up to 0.3%, which is averaged out in the structure that is given."]}, "run_times": {"this_property": ["HSE06 single point with band energies, 2 runs (12 atoms, 72 k-points, bands at 12 k-points, spin-polarised): 86 to 92 s each on 16 vCPUs (AMD EPYC).", "PBEsol+U single point, 2 runs (12 atoms, 15 k-points, spin-polarised): 4 to 5 s each on 4 vCPUs (AMD EPYC).", "PBEsol+U search for the lowest filling of the orbitals (12 atoms, 15 k-points, spin-polarised, light settings): 22 s on 4 vCPUs (AMD EPYC).", "Together these used 50 vCPU-minutes."]}}